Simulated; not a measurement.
{"formula": "Sc2MnSi3", "space_group": "P6_3/mmc", "property": "magnetocrystalline anisotropy and orbital moments", "method": {"name": "r²SCAN with spin–orbit coupling, in the projected form, by second variation, summed by tetrahedra", "program": "dft", "known_error": "On 20 ferromagnetic metals in our tests, given their measured structures and orders, it had the measured easy direction for 16 and the anisotropy constant within a factor of two for 10, but another order can reverse its sign. r²SCAN has no unique form for spins that can tilt. On 60 random magnets with small cells, in the DFT code but with smearing, older PAW data and coarser k-meshes, the spin–orbit part in its multicollinear form, which we trust less, differed from the projected form's by a median of 21%, and had the other sign for 6. In the projected form, second variation came within 10% of self-consistent runs for 56 of the 58 of those that had both."}, "notes": ["In the calculated order, spins are opposed in all of the Mn–Mn pairs at 3.96 Å and in none at 5.14 Å. The real crystal's pattern can be another.", "The anisotropy is for 0 K, and includes the dipolar energy. We haven't tested the orbital moments against measurements.", "The remaining notes are on the crystal's structure and ground state.", "r²SCAN can give a metal moments that are too large, or that the real one lacks, and can choose the wrong order."], "values": {"anisotropy_constant_MJ_per_m3": -0.31, "anisotropy_energy_meV_per_magnetic_atom": -0.17, "easy_plane_at_right_angles_to": "c", "direction_is_clear_of_the_k_point_error": true, "spin_magnetisation_T": 0.09, "orbital_moments_μB": {"spins along c": {"Sc": -0.001, "Mn": 0.017}, "spins along a": {"Sc": -0.004, "Mn": 0.018}}}, "structure": {"cell": {"a": 5.139, "c": 7.914}, "sites": [["Sc", "4f", "1/3", "2/3", 0.0576], ["Mn", "2a", 0, 0, 0], ["Si", "6h", 0.8324, 0.6648, 0.25]], "relaxed_in": "r²SCAN", "starting_structure": "a calculated one from the Open Quantum Materials Database"}, "ground_state": {"method": "r²SCAN", "program": "dft", "energy_above_hull_meV_per_atom": 98, "magnetic_order": "ferrimagnetic"}, "notes_on_the_results": {"notes": ["Spin–orbit coupling is added to the collinear state by second variation. In r²SCAN the spin moments within atomic spheres are Sc 0.31 and 0.09; Mn 2.52 and −2.44 μB. The magnetic atoms are taken to be those of Mn.", "The spins lie in the plane at right angles to c. Along c they cost 0.173 meV per magnetic atom more, so K = −0.306 MJ/m³, to within about 0.007 from the k-points and how they are summed.", "In meV per magnetic atom, the energy along a less that along c is made of −0.153 from spin–orbit coupling in second variation with smearing, −0.006 from removing the smearing and −0.014 from the dipolar fields between the atoms (without a sample's shape). Half the change in each element's spin–orbit energy is Sc −0.031, Mn −0.110, Si −0.011. That splits what two elements cause together equally between them, and would add up to the first part if second order were exact.", "Orbital moments are means over a site's atoms, projected on orthogonalised (Löwdin) atomic orbitals, in second variation, and positive where parallel to the atom's spin.", "The anisotropy field 2|K|/M would be 8.7 T, but no field, magnetic hardness or energy product is given as a value where μ₀M is under 0.2 T.", "The dipolar part is summed over the spin density of the run without spin–orbit coupling. It leaves out each atom's field on itself, taking an atom to be all the points that lie nearest to it. With touching spheres as the atoms, it would be −0.015 meV per magnetic atom, in place of −0.014.", "In its projected form, r²SCAN sees the spin density only along the direction that is being tested, so a tilt of the spins away from that direction has no exchange field.", "The finest k-mesh has 2,304 points. The directions' energies are summed on it by tetrahedra, which have no smearing but converge more slowly with the k-mesh. The density, the spin and orbital moments and the elements' shares have a Gaussian smearing of 0.1 eV. The PAW data and the cutoff, of 528 eV, are the defaults of the DFT code."]}, "run_times": {"this_property": ["r²SCAN single point (12 atoms, 288 k-points, spin-polarised): 37 s on 4 vCPUs (Intel Xeon).", "NumPy and SciPy, dipolar sum over the spin density: 8 s on 4 vCPUs (Intel Xeon).", "r²SCAN single point with force-theorem magnetic anisotropy, continued from the converged state (12 atoms, 288 k-points, 2,304-point k-mesh for the non-self-consistent bands, spin-polarised): 5.6 min on 4 vCPUs (Intel Xeon).", "Together these used 25 vCPU-minutes."]}}